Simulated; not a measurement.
{"formula": "ScMgHfFe", "space_group": "P4mm", "property": "magnetic ground state among collinear orders", "method": {"name": "r²SCAN", "program": "dft", "known_error": "On metals of V to Ni other than oxides and halides in our tests, it told rightly whether a magnet has a net moment or is an antiferromagnet in 82 of 96, made strong magnets' net moments 14% too large on average, and gave moments to 13 of 22 that have no magnetic order. Its competing phases and elements may have used any of our builds. Put on one zero, their energies agreed within 0.13 meV per atom in nine of ten, but about one magnetic run in fifty ended in another state."}, "notes": ["The moments are spins alone, and a site's is that within a sphere whose radius is about 0.4 of its atom's shortest bond.", "The values with spin–orbit coupling rest on a further run, with no atom moved and the spins started along c. All the others leave it out.", "The polarisation is averaged over about 0.1 eV.", "Moments that are too large can reverse the polarisation's sign, as they do in iron.", "r²SCAN puts the magnetic metals Cr, Fe and Co too low in energy beside many of their compounds, so one that has been made can seem unstable, most of all where that element is among its competing phases.", "In our tests r²SCAN made most magnetic metals' net moments too large, a few by over half. A weak moment can be several times too large, and even a large one may not be real."], "caution": "Some of these results are doubtful; see the notes after them.", "values": {"magnetic_order": "ferromagnetic", "kind_of_order_is_decided_in_this_method": false, "net_moment_μB_per_formula_unit": 0.96, "magnetisation_T": 0.14, "site_moments_μB": {"Sc": -0.19, "Mg": 0.04, "Hf": -0.2, "Fe": 1.64}, "spin_polarisation_at_fermi_level_percent": 56, "with_spin_orbit": {"sizes_of_spin_moments_μB": {"Sc": 0.19, "Hf": 0.2, "Fe": 1.65}, "net_spin_moment_μB_per_formula_unit": 0.95}, "without_it_on_the_same_k_points": {"sizes_of_spin_moments_μB": {"Sc": 0.19, "Hf": 0.2, "Fe": 1.65}, "net_spin_moment_μB_per_formula_unit": 0.95}, "list_of_orders": [{"order": "spins opposed in none of the Fe–Fe pairs at 3.22 Å and all at 7.53 Å", "energy_meV_per_magnetic_atom": -0.1}, {"order": "parallel spins", "energy_meV_per_magnetic_atom": 0}, {"order": "spins opposed in none of the Fe–Fe pairs at 3.22 Å and half at 7.53 Å", "energy_meV_per_magnetic_atom": 1.1}, {"order": "spins opposed in 1/4 of the Fe–Fe pairs at 3.22 Å and all at 7.53 Å", "energy_meV_per_magnetic_atom": 78}, {"order": "spins opposed in all of the Fe–Fe pairs at 3.22 Å and none at 7.53 Å (1.3 μB on Fe)", "energy_meV_per_magnetic_atom": 175}]}, "structure": {"cell": {"a": 3.229, "c": 7.484}, "sites": [["Sc", "1a", 0, 0, 0], ["Mg", "1b", 0.5, 0.5, 0.3039], ["Hf", "1a", 0, 0, 0.6014], ["Fe", "1b", 0.5, 0.5, 0.7823]], "relaxed_in": "r²SCAN", "starting_structure": "a calculated one from the Alexandria database"}, "ground_state": {"method": "r²SCAN", "program": "dft", "energy_above_hull_meV_per_atom": 87}, "notes_on_the_results": {"notes": ["By their coarse meshes of k-points, the list's energies can be several meV off.", "The magnetic order is undecided, since the lowest states are too close to rank with confidence. One of them has opposed spins and no net moment, and the values are for another.", "This is the lowest state found from 18 collinear starts. The list's distances and energies, per Fe, are from rougher runs with fewer k-points, on the structure relaxed from parallel spins. With the two compared states relaxed and with the full k-points, the best other state lies 0.2 meV per Fe higher. The list leaves out further states, from +95 up."]}}